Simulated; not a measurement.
{"formula": "La6FeSn2", "space_group": "Fm-3m", "property": "Mössbauer parameters", "of": {"nucleus": "119Sn"}, "method": {"name": "r²SCAN", "program": "dft", "known_error": "In our tests its isomer shifts missed 27 measured ones by 0.12 mm/s on average, and its splittings were typically a quarter off, and too large for tin(II)."}, "notes": ["The parameters are for atoms at rest. Velocities are for the γ ray of 23.87 keV.", "The isomer shift is against CaSnO₃ or SnO₂, from the density at the nucleus by a straight line that is fitted to the measured shifts of 27 sites. How well it ranks similar crystals hasn't been tested.", "The values leave out spin–orbit coupling.", "The remaining notes are on the crystal's structure and ground state.", "r²SCAN puts the magnetic metals Cr, Fe and Co too low in energy beside many of their compounds, so one that has been made can seem unstable, most of all where that element is among its competing phases."], "structure": {"cell": {"a": 10.358}, "sites": [["La", "24e", 0.2511, 0, 0], ["Fe", "4a", 0, 0, 0], ["Sn", "8c", 0.25, 0.25, 0.25]], "relaxed_in": "r²SCAN", "starting_structure": "a calculated one from the Alexandria database"}, "values": {"sites": {"Sn": {"isomer_shift_mm_per_s": 1.78, "quadrupole_splitting_mm_per_s": 0}}}, "ground_state": {"method": "r²SCAN", "program": "dft", "energy_above_hull_meV_per_atom": 30, "magnetic_order": "none"}, "notes_on_the_results": {"notes": ["By Löwdin's projections, Sn's valence shell holds 1.42 s and 3.15 p electrons. These counts move charge from anions to cations, so they compare only between sites with like neighbours, and to about 0.03 electron. In a few test crystals an s electron was worth about +3.6 mm/s of shift, and a p electron −0.4."]}, "run_times": {"this_property": ["r²SCAN single point with electric field gradients, 2 runs (9 atoms): 25 s (9×9×9 k-mesh) and 33 s (11×11×11 k-mesh) on 4 vCPUs (AMD EPYC).", "r²SCAN single point (9 atoms, 7×7×7 k-mesh): 19 s on 4 vCPUs (AMD EPYC).", "Together these used 5.1 vCPU-minutes."]}}